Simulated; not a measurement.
{"formula": "Na2CuRhF8", "space_group": "P-1", "property": "magnetic ground state among collinear orders", "method": {"name": "r²SCAN", "program": "dft", "known_error": "On insulators without a U in our tests, it told rightly whether a magnet has a net moment or is an antiferromagnet in 124 of 135, missed measured ordered moments by 0.4 μB on average, and gave an order to 9 of 22 that really have none. Its competing phases and elements may have used any of our builds. Put on one zero, their energies agreed within 0.13 meV per atom in nine of ten, but about one magnetic run in fifty ended in another state."}, "notes": ["The moments are spins alone, and a site's is that within a sphere whose radius is about 0.4 of its atom's shortest bond. That holds only a third to three quarters of a 4d or 5d ion's spin.", "A label such as F1 counts that element's sites, in the structure's order."], "caution": "Some of these results are doubtful; see the notes after them.", "structure": {"cell": {"a": 4.886, "b": 4.921, "c": 6.613, "alpha": 87.83, "beta": 87.72, "gamma": 86.41}, "sites": [["Na", "2i", 0.4834, 0.4835, 0.7608], ["Cu", "1a", 0, 0, 0], ["Rh", "1b", 0, 0, 0.5], ["F", "2i", 0.1654, 0.1547, 0.7333], ["F", "2i", 0.2024, 0.1873, 0.294], ["F", "2i", 0.2676, 0.7246, 0.0007], ["F", "2i", 0.2745, 0.7107, 0.5004]], "relaxed_in": "r²SCAN", "starting_structure": "a calculated one from the Alexandria database"}, "values": {"magnetic_order": "antiferromagnetic", "kind_of_order_is_decided_in_this_method": false, "net_moment_μB_per_formula_unit": 0.0, "site_moments_μB": {"Cu": [0.73, -0.73], "Rh": [0.58, -0.58], "F1": [0.03, -0.03], "F2": [0.07, -0.07], "F3": [0.06, -0.06], "F4": [0.06, -0.06]}, "list_of_orders": [{"order": "the ground state's order (spins opposed in none of the Cu–Rh pairs at 3.31 Å and half of the Cu–Cu pairs at 4.90 Å)", "energy_meV_per_magnetic_atom": -0.3}, {"order": "parallel spins", "energy_meV_per_magnetic_atom": 0}, {"order": "spins opposed in none of the Cu–Rh pairs at 3.31 Å and all of the Cu–Cu pairs at 4.90 Å", "energy_meV_per_magnetic_atom": 0.0}, {"order": "spins opposed in all of the Cu–Rh pairs at 3.31 Å and half of the Cu–Cu pairs at 4.90 Å", "energy_meV_per_magnetic_atom": 2.5}, {"order": "Cu opposed to Rh (spins opposed in all of the Cu–Rh pairs at 3.31 Å and none of the Cu–Cu pairs at 4.90 Å)", "energy_meV_per_magnetic_atom": 2.6}]}, "ground_state": {"method": "r²SCAN", "program": "dft", "energy_above_hull_meV_per_atom": 23}, "notes_on_the_results": {"notes": ["By their coarse meshes of k-points, the list's energies can be several meV off.", "The magnetic order is undecided, since the lowest states are too close to rank with confidence. One of them has a net moment of 2.0 μB per formula unit, and the values are for another. Spins are parallel out to 3.31 Å, and opposed in all of the Cu–Cu pairs at 4.89 Å and in all of the Rh–Rh pairs at 4.89 Å. The spins form alternating (100) layers, 4.9 Å apart.", "This is the lowest state found from ten collinear starts. The list's distances and energies, per Cu or Rh atom, are from rougher runs with fewer k-points, on the structure relaxed from parallel spins. With the two compared states relaxed and with the full k-points, this state lies 0.3 meV per Cu or Rh atom below parallel spins. The list leaves out further states, from +1.4 up.", "Without a U, the gap in r²SCAN of a compound with moments on an open d shell can be several times too narrow.", "The ground state leaves out spin–orbit coupling, which is strong on Rh, and can change or remove the moments, and with them the order and any gap."]}}